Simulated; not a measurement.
{"formula": "Zn2ScSbO6", "space_group": "R3", "property": "piezoelectric response", "method": {"name": "r²SCAN, from the Berry phases and stresses of strained cells, the Born charges and the vibrations at Γ, at 0 K", "program": "dft", "known_error": "In our tests of r²SCAN on three crystals like wurtzite, d₃₃ was 2 to 20% from the measured one, and a soft crystal's coefficients, or those whose electrons' and atoms' parts largely cancel, can be much further off."}, "notes": ["The coefficients are the independent ones of one domain, in Voigt's notation, with x along a and y in the plane of a and b. e is for a held strain, and d for a free crystal. Both change sign in the inverted crystal.", "The values leave out spin–orbit coupling.", "The remaining notes are on the crystal's structure and ground state.", "The gap in r²SCAN is typically 20 to 30% too narrow, by our tests."], "structure": {"cell": {"a": 5.23, "c": 14.038}, "sites": [["Zn", "3a", 0, 0, 0], ["Zn", "3a", 0, 0, 0.4947], ["Sc", "3a", 0, 0, 0.2173], ["Sb", "3a", 0, 0, 0.7124], ["O", "9b", 0.0327, 0.3396, 0.7845], ["O", "9b", 0.0414, 0.6777, 0.2891]], "relaxed_in": "r²SCAN", "starting_structure": "a calculated one, made by putting other elements into a structure from the Materials Project or the Crystallography Open Database and relaxing it with the learned potential PET-OMat"}, "values": {"largest_longitudinal_e_C_per_m2": 0.89, "largest_longitudinal_d_pC_per_N": 3.7, "largest_shear_d_pC_per_N": 6.1, "size_of_hydrostatic_d_pC_per_N": 3.9, "largest_longitudinal_g_mV_m_per_N": 24.1, "largest_thickness_coupling_k2_percent": 1.7, "largest_shear_thickness_coupling_k2_percent": 2.0, "largest_clamped_film_e31f_C_per_m2": 0.98, "largest_harvesting_figure_GPa": 4.2, "e_C_per_m2": {"e11": -0.14, "e14": -0.08, "e15": -0.43, "e22": 0.06, "e31": -1.09, "e33": -0.27}, "d_pC_per_N": {"d11": -1.1, "d14": -1.0, "d15": -5.7, "d22": 0.4, "d31": -2.7, "d33": 1.4}, "elastic_constants_GPa": {"C11": 326, "C12": 151, "C13": 123, "C33": 270, "C44": 80.5, "C14": -3.8, "C15": -8.1}}, "ground_state": {"method": "r²SCAN", "program": "dft", "energy_above_hull_meV_per_atom": 8, "magnetic_order": "none"}, "notes_on_the_results": {"notes": ["The longitudinal e is largest in size along (x, y, z) = (−0.49, 0.64, 0.59), at −0.89 C/m². Of that, −0.01 comes from the electrons with the atoms held, and −0.88 from the atoms' shifts.", "A plate's most nearly longitudinal thickness vibration has a coupling k² of up to 1.7%, with the plate's normal along (x, y, z) = (−0.51, 0.65, 0.57). Along it, the static permittivity with the cell held is 18.4, and the stiffness against stretching is 291 GPa. A shear thickness vibration's k² is up to 2.0%, with the normal along (x, y, z) = (−0.13, 0.99, 0.00). Its motion is along (x, y, z) = (−0.58, −0.08, 0.81), with an e of 0.44 C/m² in size and a stiffness at zero field of 74.4 GPa. The static permittivity along that normal is 14.7.", "In a film that its substrate holds in the plane, the transverse coefficient e₃₁,f, which is the charge on its faces for a stretch in the plane, is up to 0.98 C/m² in size, with the film's normal along (x, y, z) = (−0.09, 0.00, 1.00). With that normal, e₃₁,f is −0.98 C/m² for a stretch along (x, y, z) = (−0.16, 0.99, −0.01), against −0.91 for one across that. Of the −0.98, −0.02 comes from the electrons with the atoms held, and −0.96 from the atoms' shifts, to which the vibration at 120 cm⁻¹ (65% Zn and 22% O, by kinetic energy) gives −1.24. The harvesting figure e₃₁,f²/ε is up to 4.2 GPa, with the normal along (x, y, z) = (−0.10, 0.00, 0.99), where the film's relative permittivity is 26.2.", "In size, the largest longitudinal d is 3.7 pC/N, along (x, y, z) = (−0.53, 0.70, 0.48). The largest voltage coefficient g of a plate with electrodes on its faces, which is d over the free crystal's permittivity, both along its normal, is 24.1 mV m/N, along (x, y, z) = (−0.55, 0.73, 0.41). The largest shear coefficient of any cut is 6.1 pC/N in size, with the field along (x, y, z) = (−0.12, 0.99, 0.00), and the shear in a plane that contains the field. The hydrostatic coefficient, which is the polarisation that an equal pressure on all sides gives, is 3.9 pC/N in size. For a field along the polar axis, in whichever sense gives the larger result, the least of the three principal strain coefficients is −1.4 pC/N."]}, "run_times": {"this_property": ["r²SCAN DFPT Γ-point phonons, permittivity and Born charges with their ground state (10 atoms, 98 k-points, further k-points of its own for the field's response): 25 s on 16 vCPUs (AMD EPYC).", "r²SCAN single point with Berry-phase polarisation, 5 runs (10 atoms, 5×5×5 k-mesh): 9 to 25 s each on 4 vCPUs (Intel Xeon), summing to 97 s.", "Together these used 13 vCPU-minutes."]}}